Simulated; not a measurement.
{"formula": "CH5N5O6PbS", "space_group": "P-1", "property": "spin–orbit splittings at the band edges", "method": {"name": "r²SCAN with spin–orbit coupling", "program": "dft", "known_error": "In our tests on 11 semiconductors with no atom heavier than tellurium, r²SCAN's split-off energies were typically 5% under the measured ones (in Carrier and Wei, arXiv:cond-mat/0403409), while its gaps are usually too narrow, and its spin splittings have had only one test against measurement (Sakano et al., arXiv:1205.3005)."}, "notes": ["The bands, and so the gap, were made self-consistent with spin–orbit coupling, with no atom moved.", "The crystal has an inversion, which with time reversal keeps every level twofold, so no band's spins are split.", "Coordinates of k are in the reciprocal axes of the conventional cell.", "The remaining notes are on the crystal's structure and ground state.", "The gap in r²SCAN+rVV10 is typically 20 to 30% too narrow, by our tests."], "structure": {"cell": {"a": 5.226, "b": 7.063, "c": 12.339, "alpha": 75.2, "beta": 89.13, "gamma": 79.36}, "sites": [["Pb", "2i", 0.1538, 0.5018, 0.3141], ["C", "2i", -0.0023, 0.7892, 0.8519], ["N", "2i", 0.0047, 0.1658, 0.3464], ["N", "2i", 0.086, 0.8691, 0.7515], ["N", "2i", 0.0968, 0.8256, 0.9408], ["N", "2i", 0.3868, 0.2018, 0.551], ["N", "2i", 0.3925, 0.2952, 0.8106], ["H", "2i", 0.043, 0.7584, 0.0177], ["H", "2i", 0.1465, 0.8258, 0.6008], ["H", "2i", 0.1513, 0.05, 0.3824], ["H", "2i", 0.2254, 0.9187, 0.9336], ["H", "2i", 0.225, 0.9552, 0.7436], ["S", "2i", 0.2411, 0.3524, 0.1302], ["O", "2i", 0.1437, 0.2541, 0.546], ["O", "2i", 0.2023, 0.2128, 0.8422], ["O", "2i", 0.3511, 0.4601, 0.7353], ["O", "2i", 0.3844, 0.779, 0.1512], ["O", "2i", 0.4865, 0.7491, 0.5368], ["O", "2i", 0.5029, 0.1032, 0.6406]], "relaxed_in": "r²SCAN+rVV10", "starting_structure": "a calculated one from the Materials Cloud three-dimensional crystals database, as copied in the data set Massive Atomic Diversity"}, "values": {"r²SCAN_gap_without_the_coupling_eV": 3.0, "r²SCAN_gap_with_the_coupling_eV": 3.03, "valence_top_at": "near k = (0.5, 0.46, 0.5)", "conduction_bottom_at": "Γ", "valence_spin_splitting_meV": 0, "valence_spin_splitting_coefficient_α_eV_Å": 0, "conduction_spin_splitting_meV": 0, "conduction_spin_splitting_coefficient_α_eV_Å": 0}, "ground_state": {"method": "r²SCAN+rVV10", "program": "dft", "energy_above_hull_meV_per_atom": 519, "magnetic_order": "none"}, "notes_on_the_results": {"notes": ["Without the coupling, neither edge is a threefold level that lies clear of the other bands, so no split-off energy is given."]}, "run_times": {"this_property": ["r²SCAN single point, 2 runs (38 atoms): 6 s (24 k-points) and 21 s (105 k-points) on 16 vCPUs (Intel Xeon).", "r²SCAN single point with band energies, 2 runs (38 atoms, 24 k-points): 15 s (bands at 22 k-points) and 40 s (bands at 107 k-points) on 16 vCPUs (Intel Xeon).", "r²SCAN+SOC single point with band energies (38 atoms, 24 k-points, with a search for the band edges over many further k-points): 29 s on 16 vCPUs (Intel Xeon).", "Together these used 30 vCPU-minutes."]}}